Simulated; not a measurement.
{"formula": "Mg2Mo3O8", "space_group": "P6_3mc", "property": "refractive index and optical absorption", "method": {"name": "r²SCAN+U by independent particles, moved to HSE06's gap, without excitons, local fields, phonons or spin–orbit coupling", "program": "dft", "known_error": "In our tests on 54 crystals with direct gaps over 1.2 eV, it missed the refractive index measured below the gap by 3% on average, while Abbe numbers were about a quarter too high, and absorption near the edge was often only half the measured."}, "notes": ["The onsets share the error of HSE06's gap. In our tests on 25 oxides of early transition metals to which it gave 2 to 4 eV, HSE06 missed the measured gap, mostly an edge of absorption, by 0.4 eV on average, and was usually too wide.", "Coordinates of k are in the reciprocal axes of the conventional cell.", "The remaining notes are on the crystal's structure and ground state.", "In our tests on oxides, the gap in r²SCAN with a U missed measured ones by 0.5 eV on average, and was about as often too wide as too narrow.", "A U works against bonds between atoms of Mo or W, and favours moments in their place: in our tests with r²SCAN, it removed the pairs of MoO₂'s measured structure, and took the real La₂Mo₂O₇ from 9 to 67 meV per atom above the hull. This crystal has such bonds, so its energy above the hull is probably too high."], "structure": {"cell": {"a": 5.764, "c": 9.909}, "sites": [["Mg", "2b", "1/3", "2/3", 0], ["Mg", "2b", "1/3", "2/3", 0.4347], ["Mo", "6c", 0.1456, 0.8544, 0.6964], ["O", "2a", 0, 0, 0.0532], ["O", "2b", "1/3", "2/3", 0.8021], ["O", "6c", 0.1678, 0.8322, 0.3129], ["O", "6c", 0.4873, 0.5127, 0.5801]], "relaxed_in": "r²SCAN+U (U = 2.7 eV on Mo)", "starting_structure": "a measured one from the Crystallography Open Database"}, "values": {"refractive_index_at_long_wavelengths": 2.52, "electronic_permittivity": 6.35, "refractive_index_at_589_nm": 2.7, "refractive_index_at_589_nm_by_polarisation": {"across c": 2.92, "along c": 2.21}, "birefringence_at_long_wavelengths": 0.55, "birefringence_at_589_nm": 0.713, "abbe_number": 9.2, "onset_of_direct_absorption_at_1_per_μm_eV": 2.98, "onset_above_band_gap_eV": 0.0, "onset_of_direct_absorption_at_10_per_μm_eV": 3.03, "direct_absorption_at_589_nm_per_μm": 0, "efficiency_of_an_ideal_solar_cell_0.5_μm_thick_by_direct_absorption_percent": 4.8}, "ground_state": {"method": "r²SCAN+U", "program": "dft", "energy_above_hull_meV_per_atom": 68, "magnetic_order": "none"}, "notes_on_the_results": {"notes": ["Every transition is moved up by 0.48 eV, which makes the least direct gap 2.98 eV, as in HSE06. That is also its band gap.", "The transition across r²SCAN+U's least direct gap, at a point near k = (0.43, 0, 0), is weak: its Kane energy 2|p|²/m is 0.15 eV, as a mean over polarisations (0.22 across c and 0.00 along c). The first transition at that point whose mean Kane energy is 1 eV or more lies 1.08 eV higher. But absorption is strong just above that gap, so the transition across the least direct gap doesn't describe the edge.", "Some polarisation reaches 1 per μm at 2.98 eV, and at 3.26 eV all of them do, a spread of 0.28 eV. By axis, it is first reached at 2.98 eV across c and 3.26 eV along c.", "Up to 10 eV, the mean ε₂, smoothed, has peaks of 2.6 at 3.1 eV, 19 at 4.2 eV, 8.8 at 4.8 eV and 7.9 at 8.7 eV.", "Sunlight (AM1.5G) offers 2.0 mA/cm² above the band gap of 2.98 eV, of which a film 500 nm thick on a mirror, with no reflection at its front, absorbs 2.0. With only the radiative loss of a perfect absorber with that gap, a film's efficiency would be 4.8%."]}, "run_times": {"this_property": ["HSE06 single point with band energies (26 atoms, 48 k-points, bands at 1 k-point): 38 s on 16 vCPUs (AMD EPYC).", "r²SCAN+U single point with independent-particle optics, 2 runs (26 atoms, 196 k-points): 43 s (1 k-point for the optics, 65 empty bands) and 16 min (97 empty bands) on 4 vCPUs (AMD EPYC).", "Together these used 76 vCPU-minutes."]}}